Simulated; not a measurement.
{"formula": "SrCu9Si2", "space_group": "I4_1/amd", "property": "optical response and colour of a metal", "method": {"name": "r²SCAN", "program": "dft", "known_error": "In our tests on 21 metals, its reflectance near 633 nm missed the measured one by 4 percentage points in the median, but by 19 to 28 in copper, TiN and AuAl₂, and in an earlier test by 38 in VN."}, "notes": ["The spectrum is that of independent particles, without local fields or spin–orbit coupling. The free electrons' damping isn't calculated, but taken as 0.1 eV. The transitions between bands are smeared by 0.1 eV, and their lifetimes, which would smooth peaks and dips, are left out.", "A reflectance is a flat surface's at normal incidence, and the colour is that of its mirror reflection in daylight. They and ε are means over polarisations. The film is free-standing and has that mean ε, and the sunlight is AM1.5G. The sphere is far smaller than the wavelength, and a value for a range is a mean over photon energy. The dip is the lowest clear local minimum from 390 to 750 nm, and its place is only rough.", "r²SCAN puts the filled d bands of Cu too high, so any transitions from them begin too low, in a true metal by some tenths of an eV.", "The lowest plasmon is taken as the first energy at which ε₁ rises through zero with an ε₂ under 2, or under 5 if that zero is sharp. The strongest peak of energy loss can lie far higher. Over 8 eV ε₁ often grazes zero, so the plasmon can be many eV wide, and another zero could have counted. Its energy hasn't been tested against measurement."], "values": {"unscreened_plasma_energy_of_free_electrons_eV": 4.01, "least_unscreened_plasma_energy_over_polarisations_eV": 3.86, "polarisation_of_plasmon_and_onset": "none, as they are those of the mean ε", "lowest_plasmon_eV": 13.73, "interband_onset_eV": null, "reflectance_percent": {"450 nm": 53, "550 nm": 51, "633 nm": 64, "650 nm": 67}, "permittivity_at_633_nm": {"ε1": -8.5, "ε2": 11}, "dip_in_reflectance": {"wavelength_nm": 520, "reflectance_percent": 49}, "interband_ε2": {"0.5 eV": 121, "0.75 eV": 74, "1 eV": 45, "1.25 eV": 25, "1.5 eV": 16, "2 eV": 10, "3 eV": 10, "5 eV": 5.8}, "plasmonic_quality_−ε1/ε2_at_633_nm": 0.8, "colour_CIELAB": {"L*": 78, "a*": 8, "b*": 1, "C*": 9}, "sunlight_absorbed_by_an_opaque_piece_percent": 31, "daylight_through_a_10_nm_film_percent": 37, "width_of_hyperbolic_range_eV": 0.0, "absorption_of_a_small_sphere_in_water_um2_per_um3": {"400 to 700 nm": 22, "700 to 1350 nm": 3.8}, "mean_interband_ε2_from_800_to_2500_nm": 50}, "structure": {"origin_choice": 2, "cell": {"a": 10.097, "c": 6.437}, "sites": [["Sr", "4a", 0, 0.75, 0.125], ["Cu", "4b", 0, 0.25, 0.375], ["Cu", "32i", 0.1242, 0.0434, 0.1927], ["Si", "8d", 0, 0, 0.5]], "relaxed_in": "r²SCAN", "starting_structure": "a calculated one from the Alexandria database"}, "ground_state": {"method": "r²SCAN", "program": "dft", "energy_above_hull_meV_per_atom": 32, "magnetic_order": "none"}, "notes_on_the_results": {"notes": ["The free electrons' plasma energy is 4.01 eV (3.9 across c and 4.3 along c). With the transitions between bands, the lowest plasmon lies at 13.73 eV, where the mean ε₁ rises through zero and ε₂, with the free electrons' part, is 1.2.", "Up to 8 eV, the mean ε₂ of the transitions between bands has a local peak of 13 at 2.6 eV. It is already over 1 at 0.3 eV, the lowest energy that is looked at, so no onset is given. A clear window, in which it stays under 1 just above the plasmon, is looked for only where the plasmon lies under 5 eV.", "The absorption of a small sphere of it in water has no strong, clear peak between 0.5 and 5 eV, but rises to 84 μm² per μm³ by 5 eV. The sphere's plasmon needs ε₁ near −3.5 and a small ε₂.", "From 7.15 eV to 7.22 eV, ε₁ is negative for one polarisation and positive for another. But to count as hyperbolic it has to be larger in size than ε₂ in both, and no such range is 0.05 eV wide. Within that stretch it comes nearest at 7.20 eV, where ε is 0.00 + 3.9i across c and −0.33 + 3.8i along c."]}, "run_times": {"this_property": ["r²SCAN single point with independent-particle optics (24 atoms, 180 k-points, 90-point k-mesh for the optics, 306 bands, k·p interpolation between the k-points): 6.8 min on 4 vCPUs (Intel Xeon)."]}}